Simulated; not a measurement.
{"formula": "Y2MnSe4", "space_group": "Fd-3m", "property": "surface energy and band edges", "of": {"face": "(1 0 0)", "terminations": ["half a plane of Mn, with Y2Se4 at 1.44 Å beneath it as cut", "half a plane of Mn, with Y2Se4 at 1.44 Å beneath it as cut"]}, "method": {"name": "r²SCAN+rVV10 on a slab, with HSE06 for the band edges that are marked so", "program": "dft", "known_error": "Magnets with a gap are untested, and on ten faces of other crystals ionisation energies were on average 0.8 eV too low in r²SCAN and 0.4 eV off in HSE06, and up to 1.7 and 1.1 too low."}, "notes": ["The slab was started in the crystal's magnetic order, and no other was tried at the face.", "The band edges are the crystal's own, and leave out the face's states in the gap, which either side may hold.", "The moments are sizes, for each element's outermost atoms, however deep those lie. Each is within a sphere whose radius is about 0.4 of its atom's shortest bond, so a change in that bond at the face changes the value by that alone.", "The cut leaves half of one plane on each side, and a face that ends in a whole plane can have very different values.", "The cut breaks 6.0 Y–Se (2.85 Å) and 3.0 Mn–Se (2.56 Å) bonds per nm², for the two new faces together.", "The slab's two sides end in the same planes, but their atoms may lie differently, so its energy and stress are their means, and any pair of numbers has one for each.", "The slab's atoms weren't shaken in DFT, so any distortion that orders the orbitals at the face may have been missed. In our tests with a U on six faces whose ions have a choice of orbitals, shaking lowered two surface energies, by 12 and 23%.", "The slab is bare and stoichiometric. A learned potential (PET-OMat) chose its cut and starting positions, from which r²SCAN+rVV10 relaxed it, with its middle held. A reconstruction may have been missed.", "The remaining notes are on the crystal's structure and ground state.", "Without a U, the gap in r²SCAN+rVV10 of a compound with moments on an open d shell can be several times too narrow.", "r²SCAN+rVV10 can choose the wrong magnetic order, or give one to a crystal that really has none."], "caution": "Some of these results are doubtful; see the notes after them.", "structure": {"origin_choice": 2, "cell": {"a": 11.53}, "sites": [["Y", "16c", 0, 0, 0], ["Mn", "8b", 0.375, 0.375, 0.375], ["Se", "32e", 0.247, 0.247, 0.247]], "relaxed_in": "r²SCAN+rVV10", "starting_structure": "a calculated one, made by putting other elements into a structure from the Materials Project or the Crystallography Open Database and relaxing it with the learned potential PET-OMat", "slab": {"atoms": 112, "thickness_A": 23.1, "surface_cell": {"a": 8.15, "b": 16.31, "gamma": 90.0}}}, "values": {"mean_surface_energy_J_per_m2": 0.64, "ionisation_energy_eV": [5.61, 5.64], "electron_affinity_eV": [4.11, 4.13], "ionisation_energy_hse06_eV": [5.95, 5.97], "electron_affinity_hse06_eV": [3.93, 3.95], "filled_surface_states_above_valence_top_eV": 0.31, "mean_tensile_surface_stress_averaged_over_directions_N_per_m": 0.6, "outer_atoms_move_out_from_slab_middle_A": [{"Mn": -1.65}, {"Mn": -1.66}], "moment_within_spheres_of_topmost_atoms_μB": [{"Mn": 4.36}, {"Mn": 4.35}], "their_moment_within_spheres_in_the_crystal_μB": [{"Mn": 4.34}, {"Mn": 4.34}]}, "ground_state": {"method": "r²SCAN+rVV10", "program": "dft", "energy_above_hull_meV_per_atom": 20, "magnetic_order": "antiferromagnetic"}, "notes_on_the_results": {"notes": ["Relaxing forms new Mn–Se bonds of 2.64 Å in place of severed ones.", "It moves Mn atoms by up to 2.4 Å, so the values are of a face that has rearranged, and may no longer end as it was cut."]}, "run_times": {"this_property": ["The learned potential PET-OMat, first guess at the structure, which DFT may not use (28 atoms): 8 s on 4 vCPUs (AMD EPYC).", "The learned potential PET-OMat, screening and relaxations of candidate slabs, 4 runs: from 77 s (at most 96 atoms, 1 face) to 4.4 min (at most 96 atoms, 7 faces) on 16 vCPUs (AMD EPYC), summing to 10 min.", "r²SCAN+rVV10 single point, 19 runs (spin-polarised): from 12 s (28 atoms, 18 k-points) to 17 min (84 atoms, 35 k-points, cell with vacuum) on 16 vCPUs (AMD EPYC), summing to 65 min.", "r²SCAN+rVV10 relaxation in a fixed cell, 6 runs (spin-polarised, cell with vacuum): from 1.7 min (56 atoms, 2 k-points, 7 steps) to 5.5 min (112 atoms, 2 k-points, 7 steps) on 16 vCPUs (AMD EPYC), summing to 20 min.", "r²SCAN+rVV10 single point with band energies, 4 runs (spin-polarised): from 17 s (28 atoms, 18 k-points, bands at 1 k-point) to 16 min (112 atoms, 6 k-points, bands at 17 k-points, cell with vacuum) on 16 vCPUs (AMD EPYC), summing to 31 min.", "HSE06 single point (28 atoms, 8 k-points, spin-polarised): 38 s on 32 vCPUs (AMD EPYC).", "HSE06 single point, 3 runs (56 atoms, spin-polarised, cell with vacuum): from 3.6 min (2 k-points) to 6.4 min (4 k-points) on 16 vCPUs (AMD EPYC), summing to 14 min.", "Together these used 38 vCPU-hours.", "These runs were for 4 cuts of its faces together."]}}